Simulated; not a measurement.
{"material": "amorphous Si₀.₇Zr₀.₃O₁.₄₅N₀.₃₆ on monolayer WSe₂", "family": "amorphous insulators on monolayer channels", "design": {"channel": "WSe2", "host": "Si", "guest": "Zr", "share": 0.3, "nitrogen": 0.2}, "what": "one periodic stack of amorphous Si₀.₇Zr₀.₃O₁.₄₅N₀.₃₆ and monolayer WSe₂, with two interfaces", "formula": "W12Zr14H8N18O71Se24Si33", "method": "A stack is periodic, with one perfect trigonal prismatic sheet of 12 formula units between the two faces of a film of the insulator. The film was melted and quenched alone by the learned potential PET-MAD, with every mass set to 25 u, and four hydrogens on each face, which extra anions balance (two H₂O in an oxide). Restraints kept it within 21 Å, the anions apart, and each hydrogen on an anion near its face. That potential, with D3's dispersion, laid the sheet on the film and set the stack's height. Then r²SCAN+rVV10 relaxed its atoms for up to about eight steps at Γ, and r²SCAN at one other k-point lined up the sheet and the film's middle by the potentials at their atoms. The insulator's edges are medians over 6 cells of the glass alone, which PET-MAD quenched and r²SCAN relaxed. They are from PBE0 with 1/ε∞ of exact exchange, in one snapshot of PET-MAD's zero-point and 300 K vibrations. The sheet is cut from the 2H crystal, as r²SCAN+rVV10 relaxes that. Its edges are the free sheet's in HSE06, each moved as spin–orbit coupling moves r²SCAN's. The code is our DFT code, but for the crystal, the spin–orbit shifts and the glass's ε∞, which are VASP's.", "check_against_measurements": {"summary": "This method failed its check, against 20 barriers for holes by photoemission on MoS₂ and WS₂ of one or more layers. A change of insulator was 1.31 eV off (root mean square), where 0.5 was allowed and predicting no change gives 1.28. The values were 1.0 eV off, and the worst, one each of TiO₂ and ZnO, 2.5 eV. Three changes of channel on silica were 0.95 eV off, against 0.57. Six conduction edges by internal photoemission were from 0.4 eV too low to 1.4 eV too high. These figures are from before hydrogen was tethered to the anions in the melt. The channel's gap, which the barrier for electrons subtracts, is unchecked, as are the density, the permittivity and the bonds.", "properties": {}}, "caveats": ["The barriers rest on the dipoles of the film's faces, which the potential and the assumed amount of hydrogen set, and the standard errors leave that out. The potential feels no long-range field, and nothing keeps a film unpolarised. So a stack's barriers are for the film's middle, between faces whose own can differ by 2 eV. An insulator that is grown on a sheet may meet it quite differently, and its screening of the sheet's gap isn't included.", "A stack has a gap if r²SCAN gives it over 0.3 eV at its one k-point. The others are averaged in, and the mean is unsound if they are the majority.", "By our own rule, a cell is partly crystallised if its cations' strongest Bragg peak is over half a perfect crystal's. Glassy ones have 0.15 to 0.4 of it, and some lie between.", "The hybrid's gaps of these glasses can miss those of real films by about 2 eV either way. Silica's is 9.9 eV against a measured 8.9 (Afanas'ev and Stesmans, 2000).", "The quick quench leaves defects in some films, such as molecules of water, or silicon with under four anions."], "against_photoemission": "This very pair wasn't compared. In the check's SiO₂ on multilayer WSe₂, the insulator's conduction edge over the channel's valence edge is 0.41 eV below one group's measured value. Nitrogen moves the valence edge, and this design may miss by another amount.", "this_stack": {"electron_barrier_ev": 1.397, "hole_barrier_ev": 3.33, "r2scan_gap_at_one_k_point_ev": 1.632}, "mean_of_all_stacks": {"electron_barrier_ev": 1.341, "hole_barrier_ev": 3.385, "percent_with_a_gap": 93.75}, "partly_crystallised": false, "strongest_bragg_peak_of_the_cations": 0.211, "closest_pair_across_without_hydrogen": {"atoms": "Se–O", "angstrom": 3.05}, "hydrogens_on_no_anion": 0, "oxygens_with_two_or_more_hydrogens": 0, "silicons_with_under_four_anions": 1, "quench_ps": 14.1, "structure_from_learned_potential": {"lattice_angstrom": [[11.424, 0.0, 0.0], [-5.712, 9.894, 0.0], [0.0, 0.0, 28.629]], "sites_fractional": [["W", 0.1724, 0.6581, 0.0572], ["Se", 0.8394, 0.3244, 0.999], ["Se", 0.8395, 0.325, 0.1148], ["W", 0.3363, 0.9893, 0.0567], ["Se", 0.0057, 0.658, 0.9992], ["Se", 0.0051, 0.6577, 0.1151], ["W", 0.1716, 0.1578, 0.0574], ["Se", 0.8386, 0.8248, 0.9993], ["Se", 0.8385, 0.8237, 0.1159], ["W", 0.339, 0.4911, 0.0575], ["Se", 0.005, 0.1571, 0.9993], ["Se", 0.0057, 0.1585, 0.1158], ["W", 0.5058, 0.8243, 0.0575], ["Se", 0.1729, 0.4913, 0.9993], ["Se", 0.1719, 0.4915, 0.1153], ["W", 0.5052, 0.3263, 0.0571], ["Se", 0.1709, 0.9912, 0.9989], ["Se", 0.1719, 0.991, 0.1154], ["W", 0.6723, 0.6579, 0.0574], ["Se", 0.3381, 0.3246, 0.9991], ["Se", 0.3391, 0.3246, 0.1155], ["W", 0.8395, 0.9909, 0.0579], ["Se", 0.5056, 0.6577, 0.9994], ["Se", 0.5056, 0.6578, 0.1156], ["W", 0.6738, 0.158, 0.0572], ["Se", 0.3394, 0.8239, 0.9991], ["Se", 0.3385, 0.8249, 0.1152], ["W", 0.8387, 0.4911, 0.0571], ["Se", 0.5055, 0.1583, 0.9998], ["Se", 0.5037, 0.1566, 0.1136], ["W", 0.005, 0.8249, 0.0573], ["Se", 0.6723, 0.4918, 0.999], ["Se", 0.6722, 0.4907, 0.1153], ["W", 0.006, 0.3244, 0.0571], ["Se", 0.6737, 0.9905, 0.9999], ["Se", 0.672, 0.9916, 0.1156], ["O", 0.793, 0.0973, 0.7179], ["Si", 0.2229, 0.4984, 0.7549], ["Si", 0.6804, 0.5212, 0.401], ["O", 0.1034, 0.3563, 0.7326], ["O", 0.1751, 0.1353, 0.5402], ["Si", 0.2208, 0.6699, 0.5224], ["Si", 0.4581, 0.1349, 0.4079], ["O", 0.7965, 0.6223, 0.7501], ["Si", 0.0385, 0.1183, 0.3061], ["O", 0.9906, 0.5473, 0.8095], ["O", 0.6369, 0.6809, 0.8234], ["O", 0.093, 0.9381, 0.8086], ["O", 0.9429, 0.024, 0.3479], ["O", 0.3049, 0.9995, 0.3265], ["O", 0.4761, 0.1796, 0.4642], ["O", 0.9811, 0.0361, 0.2573], ["Si", 0.3244, 0.1506, 0.3303], ["N", 0.3703, 0.9618, 0.415], ["O", 0.4494, 0.594, 0.5518], ["Zr", 0.7622, 0.0601, 0.559], ["Zr", 0.4653, 0.4837, 0.6691], ["Zr", 0.8037, 0.2122, 0.7724], ["N", 0.3711, 0.1515, 0.66], ["Si", 0.7719, 0.5301, 0.5349], ["O", 0.8025, 0.1264, 0.6235], ["O", 0.7069, 0.8277, 0.3184], ["Si", 0.2526, 0.7591, 0.7207], ["O", 0.0457, 0.2635, 0.3032], ["N", 0.7973, 0.477, 0.3982], ["O", 0.2466, 0.9649, 0.5129], ["O", 0.6682, 0.2892, 0.201], ["O", 0.704, 0.4144, 0.2813], ["N", 0.6743, 0.5672, 0.6604], ["N", 0.3917, 0.7798, 0.5201], ["N", 0.6072, 0.138, 0.2797], ["O", 0.4838, 0.9242, 0.3398], ["O", 0.9613, 0.7996, 0.6427], ["Si", 0.251, 0.0557, 0.5576], ["Si", 0.7814, 0.954, 0.3548], ["Si", 0.1068, 0.2225, 0.7179], ["O", 0.8231, 0.3722, 0.7416], ["O", 0.5126, 0.6684, 0.3888], ["N", 0.2215, 0.7333, 0.3505], ["O", 0.0226, 0.9621, 0.4738], ["N", 0.6309, 0.1718, 0.8059], ["Zr", 0.5438, 0.6539, 0.3205], ["O", 0.4134, 0.1547, 0.5685], ["Si", 0.0485, 0.0917, 0.5041], ["Zr", 0.3955, 0.9435, 0.4859], ["O", 0.1974, 0.8071, 0.7652], ["N", 0.2813, 0.0648, 0.742], ["O", 0.5872, 0.744, 0.4782], ["O", 0.0725, 0.4898, 0.4251], ["O", 0.7902, 0.9131, 0.6582], ["Zr", 0.0257, 0.3636, 0.4772], ["O", 0.9436, 0.2964, 0.8219], ["O", 0.3397, 0.9767, 0.828], ["Si", 0.7467, 0.4798, 0.6388], ["O", 0.6309, 0.3228, 0.6267], ["Zr", 0.0422, 0.7979, 0.4692], ["O", 0.8602, 0.2713, 0.5274], ["O", 0.48, 0.6634, 0.6623], ["Zr", 0.8003, 0.7639, 0.6876], ["O", 0.7361, 0.9, 0.4082], ["Si", 0.2394, 0.6364, 0.3132], ["O", 0.4355, 0.3676, 0.5126], ["Si", 0.368, 0.2116, 0.7137], ["N", 0.3873, 0.5477, 0.7425], ["O", 0.012, 0.1452, 0.6734], ["O", 0.6068, 0.5069, 0.349], ["Si", 0.8442, 0.0703, 0.6687], ["O", 0.5558, 0.4182, 0.4341], ["O", 0.1638, 0.5096, 0.5153], ["O", 0.2617, 0.2738, 0.7023], ["O", 0.442, 0.2721, 0.3001], ["O", 0.365, 0.1901, 0.385], ["Si", 0.6868, 0.8205, 0.7943], ["O", 0.6325, 0.8654, 0.5594], ["Si", 0.4647, 0.2509, 0.6156], ["Si", 0.7283, 0.2488, 0.4973], ["O", 0.0623, 0.1293, 0.7642], ["Si", 0.2349, 0.9565, 0.7873], ["O", 0.8343, 0.5344, 0.5877], ["Si", 0.9633, 0.345, 0.305], ["O", 0.0594, 0.4758, 0.8899], ["O", 0.0902, 0.5103, 0.3078], ["Si", 0.5737, 0.4212, 0.2975], ["O", 0.8942, 0.5314, 0.6673], ["O", 0.1672, 0.5938, 0.7287], ["O", 0.4964, 0.3628, 0.7268], ["O", 0.5854, 0.4142, 0.8223], ["O", 0.8511, 0.9162, 0.7966], ["O", 0.5406, 0.5254, 0.2707], ["O", 0.1882, 0.7432, 0.4786], ["N", 0.8794, 0.3316, 0.255], ["O", 0.551, 0.0176, 0.9052], ["O", 0.7275, 0.6712, 0.4212], ["O", 0.6192, 0.0885, 0.5098], ["O", 0.8959, 0.6447, 0.5059], ["O", 0.0159, 0.7354, 0.4067], ["O", 0.6541, 0.565, 0.5457], ["O", 0.801, 0.2739, 0.4452], ["O", 0.1759, 0.9558, 0.6007], ["Si", 0.4901, 0.478, 0.5553], ["N", 0.642, 0.7575, 0.7378], ["Zr", 0.0105, 0.5684, 0.3785], ["O", 0.4123, 0.8022, 0.723], ["O", 0.6179, 0.9068, 0.8115], ["Si", 0.7649, 0.3151, 0.3908], ["O", 0.1442, 0.6797, 0.5688], ["Si", 0.6097, 0.0799, 0.3308], ["Si", 0.3378, 0.898, 0.3583], ["Zr", 0.0402, 0.6896, 0.622], ["N", 0.186, 0.7914, 0.6734], ["O", 0.1888, 0.1489, 0.3166], ["N", 0.4383, 0.3873, 0.6056], ["Si", 0.4822, 0.7062, 0.7171], ["Zr", 0.5973, 0.5413, 0.7739], ["Si", 0.0446, 0.4536, 0.8337], ["Si", 0.5176, 0.7448, 0.5282], ["Si", 0.7092, 0.2842, 0.2562], ["Si", 0.9987, 0.9689, 0.7744], ["N", 0.6836, 0.3694, 0.5095], ["Zr", 0.9343, 0.5624, 0.7459], ["O", 0.9159, 0.0531, 0.5357], ["N", 0.6057, 0.1834, 0.3788], ["Si", 0.535, 0.3375, 0.4818], ["Si", 0.6365, 0.7456, 0.4256], ["O", 0.075, 0.223, 0.4732], ["N", 0.3673, 0.6364, 0.2875], ["N", 0.889, 0.3493, 0.3538], ["O", 0.1932, 0.4989, 0.8102], ["Zr", 0.5202, 0.9969, 0.8384], ["O", 0.9918, 0.8996, 0.7232], ["O", 0.7432, 0.0676, 0.3434], ["Zr", 0.1683, 0.9632, 0.6725], ["H", 0.5842, 0.2075, 0.1949], ["H", 0.9049, 0.2971, 0.2263], ["H", 0.34, 0.5652, 0.2619], ["H", 0.0174, 0.0843, 0.2287], ["H", 0.61, 0.2489, 0.8084], ["H", 0.5512, 0.0783, 0.9285], ["H", 0.0989, 0.5675, 0.9005], ["H", 0.6124, 0.4419, 0.854]]}, "structure_after_r2scan": {"lattice_angstrom": [[11.424, 0.0, 0.0], [-5.712, 9.894, 0.0], [0.0, 0.0, 28.629]], "sites_fractional": [["W", 0.1756, 0.6421, 0.059], ["Se", 0.8421, 0.3087, 0.0004], ["Se", 0.8429, 0.309, 0.1172], ["W", 0.3394, 0.9731, 0.0585], ["Se", 0.0084, 0.6419, 0.0007], ["Se", 0.0082, 0.6419, 0.1172], ["W", 0.176, 0.1423, 0.059], ["Se", 0.8419, 0.8094, 0.0006], ["Se", 0.8419, 0.8085, 0.1176], ["W", 0.3418, 0.4756, 0.0591], ["Se", 0.0087, 0.142, 0.0008], ["Se", 0.0092, 0.1427, 0.1173], ["W", 0.5087, 0.8094, 0.0591], ["Se", 0.1758, 0.4757, 0.0007], ["Se", 0.1751, 0.4756, 0.1174], ["W", 0.5089, 0.311, 0.059], ["Se", 0.1742, 0.9753, 0.0003], ["Se", 0.1749, 0.9751, 0.1173], ["W", 0.6757, 0.6425, 0.0589], ["Se", 0.3419, 0.3096, 0.0006], ["Se", 0.3422, 0.3092, 0.1176], ["W", 0.842, 0.9752, 0.0594], ["Se", 0.5085, 0.6425, 0.0008], ["Se", 0.509, 0.6426, 0.1174], ["W", 0.6769, 0.1422, 0.0591], ["Se", 0.3417, 0.8078, 0.0003], ["Se", 0.3415, 0.8087, 0.1174], ["W", 0.8412, 0.4747, 0.059], ["Se", 0.5085, 0.143, 0.0015], ["Se", 0.5063, 0.1402, 0.1158], ["W", 0.0083, 0.8092, 0.0589], ["Se", 0.6755, 0.4762, 0.0004], ["Se", 0.6756, 0.4766, 0.1174], ["W", 0.0088, 0.3093, 0.0588], ["Se", 0.6765, 0.9752, 0.001], ["Se", 0.6754, 0.9756, 0.1177], ["O", 0.7884, 0.0929, 0.716], ["Si", 0.2229, 0.5025, 0.7547], ["Si", 0.6814, 0.5278, 0.4005], ["O", 0.1079, 0.3645, 0.7291], ["O", 0.178, 0.1453, 0.5378], ["Si", 0.2188, 0.6756, 0.5219], ["Si", 0.4569, 0.1399, 0.4075], ["O", 0.787, 0.6166, 0.7508], ["Si", 0.0376, 0.1236, 0.3068], ["O", 0.9844, 0.5387, 0.8087], ["O", 0.6325, 0.6956, 0.8225], ["O", 0.0939, 0.9465, 0.8077], ["O", 0.9443, 0.0325, 0.3497], ["O", 0.306, 0.006, 0.3263], ["O", 0.4761, 0.1855, 0.4637], ["O", 0.9745, 0.0383, 0.2591], ["Si", 0.3241, 0.1567, 0.3303], ["N", 0.3686, 0.9664, 0.4148], ["O", 0.4502, 0.5989, 0.5517], ["Zr", 0.7622, 0.064, 0.5571], ["Zr", 0.467, 0.4871, 0.6679], ["Zr", 0.7868, 0.1897, 0.7747], ["N", 0.377, 0.1575, 0.6602], ["Si", 0.7737, 0.5349, 0.5347], ["O", 0.8, 0.128, 0.6219], ["O", 0.7105, 0.8348, 0.3187], ["Si", 0.2526, 0.7639, 0.7215], ["O", 0.0474, 0.2701, 0.3038], ["N", 0.7972, 0.4824, 0.3983], ["O", 0.2465, 0.9688, 0.5136], ["O", 0.6693, 0.2982, 0.2009], ["O", 0.7055, 0.4187, 0.2821], ["N", 0.6762, 0.5726, 0.6589], ["N", 0.39, 0.7828, 0.5195], ["N", 0.6061, 0.142, 0.2785], ["O", 0.4841, 0.9296, 0.3396], ["O", 0.9641, 0.7954, 0.6426], ["Si", 0.2514, 0.0648, 0.5565], ["Si", 0.782, 0.9613, 0.3552], ["Si", 0.1081, 0.229, 0.7152], ["O", 0.8079, 0.3536, 0.7439], ["O", 0.5126, 0.6731, 0.3867], ["N", 0.2214, 0.7395, 0.3495], ["O", 0.0256, 0.9699, 0.4719], ["N", 0.6225, 0.1725, 0.8098], ["Zr", 0.5464, 0.6612, 0.3187], ["O", 0.4143, 0.1607, 0.5676], ["Si", 0.0506, 0.0999, 0.5017], ["Zr", 0.3952, 0.9481, 0.4856], ["O", 0.2034, 0.8166, 0.766], ["N", 0.2836, 0.0711, 0.7416], ["O", 0.5817, 0.7435, 0.4766], ["O", 0.071, 0.4984, 0.4252], ["O", 0.796, 0.9158, 0.6558], ["Zr", 0.0245, 0.3693, 0.4762], ["O", 0.9374, 0.287, 0.819], ["O", 0.3379, 0.9876, 0.8297], ["Si", 0.7464, 0.4821, 0.6381], ["O", 0.6314, 0.3262, 0.6257], ["Zr", 0.0413, 0.8033, 0.4678], ["O", 0.8599, 0.2772, 0.5266], ["O", 0.4758, 0.6634, 0.6621], ["Zr", 0.8028, 0.7673, 0.6868], ["O", 0.7331, 0.9065, 0.4084], ["Si", 0.2398, 0.6422, 0.3124], ["O", 0.4367, 0.3741, 0.5119], ["Si", 0.3704, 0.2179, 0.7134], ["N", 0.3889, 0.5542, 0.7441], ["O", 0.0115, 0.1523, 0.6712], ["O", 0.6085, 0.514, 0.3485], ["Si", 0.8437, 0.0721, 0.6668], ["O", 0.556, 0.4245, 0.4333], ["O", 0.1582, 0.5142, 0.5159], ["O", 0.2631, 0.2781, 0.7002], ["O", 0.4427, 0.2793, 0.3008], ["O", 0.3621, 0.1942, 0.3853], ["Si", 0.6898, 0.8325, 0.7915], ["O", 0.6344, 0.8695, 0.557], ["Si", 0.4655, 0.2546, 0.615], ["Si", 0.7277, 0.2539, 0.4966], ["O", 0.0633, 0.1358, 0.7615], ["Si", 0.2367, 0.9648, 0.7875], ["O", 0.836, 0.5355, 0.5875], ["Si", 0.9636, 0.3502, 0.3047], ["O", 0.0482, 0.4583, 0.8889], ["O", 0.0903, 0.516, 0.3078], ["Si", 0.5758, 0.4273, 0.2973], ["O", 0.8893, 0.5255, 0.6685], ["O", 0.1659, 0.599, 0.7299], ["O", 0.4966, 0.3708, 0.7268], ["O", 0.5735, 0.421, 0.8252], ["O", 0.8539, 0.9225, 0.7946], ["O", 0.5446, 0.532, 0.2698], ["O", 0.1877, 0.7493, 0.478], ["N", 0.8797, 0.3362, 0.2548], ["O", 0.5439, 0.0081, 0.9059], ["O", 0.728, 0.6782, 0.4204], ["O", 0.6186, 0.0936, 0.5091], ["O", 0.8975, 0.6489, 0.5056], ["O", 0.0151, 0.7408, 0.4057], ["O", 0.6561, 0.5698, 0.5463], ["O", 0.7992, 0.2778, 0.4444], ["O", 0.1753, 0.9738, 0.6013], ["Si", 0.4915, 0.4833, 0.5547], ["N", 0.6439, 0.7645, 0.736], ["Zr", 0.0097, 0.5736, 0.377], ["O", 0.4126, 0.8057, 0.7239], ["O", 0.6334, 0.9335, 0.8061], ["Si", 0.7636, 0.3204, 0.39], ["O", 0.1448, 0.6905, 0.5685], ["Si", 0.6095, 0.0854, 0.3297], ["Si", 0.3381, 0.9037, 0.358], ["Zr", 0.041, 0.6842, 0.624], ["N", 0.1922, 0.7971, 0.6727], ["O", 0.1882, 0.1532, 0.316], ["N", 0.4398, 0.3915, 0.605], ["Si", 0.4822, 0.7102, 0.7168], ["Zr", 0.5897, 0.5467, 0.7762], ["Si", 0.0375, 0.4437, 0.8326], ["Si", 0.5162, 0.748, 0.5269], ["Si", 0.7095, 0.289, 0.2556], ["Si", 0.0013, 0.976, 0.7724], ["N", 0.6839, 0.3749, 0.5089], ["Zr", 0.9153, 0.5438, 0.7463], ["O", 0.9178, 0.0605, 0.5337], ["N", 0.6041, 0.1886, 0.3779], ["Si", 0.5356, 0.3436, 0.481], ["Si", 0.6346, 0.7499, 0.4242], ["O", 0.0765, 0.2307, 0.4707], ["N", 0.3667, 0.6403, 0.2868], ["N", 0.8893, 0.3559, 0.3534], ["O", 0.1877, 0.4928, 0.8098], ["Zr", 0.5126, 0.9945, 0.8396], ["O", 0.9931, 0.9032, 0.7219], ["O", 0.7437, 0.0745, 0.3429], ["Zr", 0.1737, 0.9678, 0.6718], ["H", 0.5869, 0.2159, 0.1935], ["H", 0.9108, 0.3142, 0.2247], ["H", 0.3396, 0.57, 0.261], ["H", 0.0061, 0.0816, 0.2294], ["H", 0.6044, 0.2513, 0.8116], ["H", 0.5557, 0.0696, 0.9309], ["H", 0.0856, 0.5469, 0.9023], ["H", 0.5916, 0.4357, 0.8581]]}, "definitions": "The barrier for holes is the channel's valence edge less the insulator's, and that for electrons is the insulator's conduction edge less the channel's. By our own rule, the glass's valence edge passes over one filled level for every 20 anions, which in oxides usually puts it 0.2 to 0.7 eV under the highest, and with nitrogen can put it further. Its conduction edge passes over up to as many empty levels that are spread over fewer than ten atoms.", "run_times": ["r²SCAN and HSE06 on the channel in our DFT code, 2 runs (3 to 12 atoms): 24 to 45 s each on 16 vCPUs (AMD EPYC, Intel Xeon).", "melt, quench and vibrations of the glass with PET-MAD, 6 runs (113 atoms): 938 to 1,040 s each on 4 vCPUs (Intel Xeon).", "r²SCAN relaxation of the glass in our DFT code, 6 runs (113 atoms): 189 to 367 s each on 16 vCPUs (AMD EPYC).", "levels of the glass in our DFT code, once with HSE06 and twice with dielectric-dependent PBE0, 6 runs (113 atoms): 261 to 456 s each on 16 vCPUs (AMD EPYC, Intel Xeon).", "melt and quench of the film with PET-MAD, 16 runs (144 atoms): 1,112 to 2,999 s each on 4 vCPUs (AMD EPYC, Intel Xeon).", "relaxation of the sheet on the film with PET-MAD and D3, 16 runs (180 atoms): 383 to 967 s each on 4 vCPUs (AMD EPYC, Intel Xeon).", "r²SCAN+rVV10 relaxation of the stack in our DFT code, 16 runs (180 atoms): 77 to 222 s each on 16 vCPUs (AMD EPYC, Intel Xeon)."]}